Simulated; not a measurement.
{"formula": "Ca2BiInO6", "space_group": "P2_1/c", "property": "infrared spectrum", "method": {"name": "r²SCAN, from the harmonic vibrations at Γ and the Born charges", "program": "dft", "known_error": "In our tests of r²SCAN on 200 measured infrared and Raman lines of 41 crystals, half of the frequencies were within 1.6% and nine in ten within 7%, soft ones worst, but no intensity was compared with a measurement."}, "notes": ["By symmetry, the optical modes are 12Ag + 12Bg, seen in Raman spectra alone; and 17Au + 16Bu, seen in infrared spectra alone.", "Only a few kinds of bond are examined in naming a mode's motion, so it may also stretch others.", "The lines are at their harmonic, transverse frequencies. Stability away from Γ wasn't calculated. Intensities are areas, averaged over directions and for a mole of the formula as it's written. A relative one has the largest as 100, and is null where symmetry forbids the line. Brackets give the direction of the field that is absorbed. Only the main shares of the kinetic energy are given.", "The values leave out spin–orbit coupling.", "The remaining notes are on the crystal's structure and ground state.", "The gap of an oxide of Zn, Cd, In or tetravalent Sn in r²SCAN is often half the real one."], "caution": "Some of these results are doubtful; see the notes after them.", "values": {"infrared_active_lines": 33, "strongest_line_cm-1": 378, "its_intensity_km_per_mol": 1001, "total_intensity_km_per_mol": 7143, "highest_polar_longitudinal_frequency_cm-1": 654, "lines": [{"frequency_cm-1": 69, "symmetry": "Au (∥ b)", "relative_intensity": 0, "raman_active": false, "kinetic_energy": "Bi 45%, O 35%"}, {"frequency_cm-1": 73, "symmetry": "Bu (⊥ b)", "relative_intensity": 27, "raman_active": false, "kinetic_energy": "O 45%, Bi 33%"}, {"frequency_cm-1": 115, "symmetry": "Au (∥ b)", "relative_intensity": 0, "raman_active": false, "kinetic_energy": "Bi 49%, In 42%"}, {"frequency_cm-1": 122, "symmetry": "Au (∥ b)", "relative_intensity": 5, "raman_active": false, "kinetic_energy": "In 38%, Ca 29%, Bi 20%"}, {"frequency_cm-1": 123, "symmetry": "Bu (⊥ b)", "relative_intensity": 28, "raman_active": false, "kinetic_energy": "Bi 37%, Ca 30%, O 23%"}, {"frequency_cm-1": 133, "symmetry": "Bu (⊥ b)", "relative_intensity": 0, "raman_active": false, "kinetic_energy": "In 51%, Ca 30%"}, {"frequency_cm-1": 135, "symmetry": "Bg", "relative_intensity": null, "raman_active": true, "kinetic_energy": "O 80%, Ca 20%"}, {"frequency_cm-1": 136, "symmetry": "Ag", "relative_intensity": null, "raman_active": true, "kinetic_energy": "Ca 60%, O 40%"}, {"frequency_cm-1": 144, "symmetry": "Ag", "relative_intensity": null, "raman_active": true, "kinetic_energy": "O 71%, Ca 29%"}, {"frequency_cm-1": 144, "symmetry": "Au (∥ b)", "relative_intensity": 0, "raman_active": false, "kinetic_energy": "O 30%, Ca 28%, In 22%"}, {"frequency_cm-1": 167, "symmetry": "Au (∥ b)", "relative_intensity": 6, "raman_active": false, "kinetic_energy": "In 50%, Bi 25%, O 20%"}, {"frequency_cm-1": 172, "symmetry": "Bu (⊥ b)", "relative_intensity": 31, "raman_active": false, "kinetic_energy": "O 37%, Ca 33%, Bi 16%"}, {"frequency_cm-1": 178, "symmetry": "Au (∥ b)", "relative_intensity": 0, "raman_active": false, "kinetic_energy": "Ca 45%, O 40%"}, {"frequency_cm-1": 179, "symmetry": "Ag", "relative_intensity": null, "raman_active": true, "kinetic_energy": "Ca 86%"}, {"frequency_cm-1": 179, "symmetry": "Bg", "relative_intensity": null, "raman_active": true, "kinetic_energy": "Ca 86%"}, {"frequency_cm-1": 183, "symmetry": "Bu (⊥ b)", "relative_intensity": 22, "raman_active": false, "kinetic_energy": "In 52%, O 21%, Ca 17%"}, {"frequency_cm-1": 190, "symmetry": "Bu (⊥ b)", "relative_intensity": 22, "raman_active": false, "kinetic_energy": "In 55%, Bi 27%, O 17%"}, {"frequency_cm-1": 198, "symmetry": "Au (∥ b)", "relative_intensity": 2, "raman_active": false, "kinetic_energy": "Ca 62%, O 16%"}, {"frequency_cm-1": 212, "symmetry": "Au (∥ b)", "relative_intensity": 6, "raman_active": false, "kinetic_energy": "In 56%, Bi 24%"}, {"frequency_cm-1": 213, "symmetry": "Bg", "relative_intensity": null, "raman_active": true, "kinetic_energy": "Ca 63%, O 37%"}, {"frequency_cm-1": 219, "symmetry": "Bg", "relative_intensity": null, "raman_active": true, "kinetic_energy": "Ca 53%, O 47%"}, {"frequency_cm-1": 226, "symmetry": "Bu (⊥ b)", "relative_intensity": 5, "raman_active": false, "kinetic_energy": "Ca 36%, O 31%, Bi 20%"}, {"frequency_cm-1": 239, "symmetry": "Bu (⊥ b)", "relative_intensity": 3, "raman_active": false, "kinetic_energy": "Ca 30%, Bi 27%, O 26%"}, {"frequency_cm-1": 242, "symmetry": "Au (∥ b)", "relative_intensity": 11, "raman_active": false, "kinetic_energy": "O 74%"}, {"frequency_cm-1": 256, "symmetry": "Ag", "relative_intensity": null, "raman_active": true, "kinetic_energy": "Ca 69%, O 31%"}, {"frequency_cm-1": 262, "symmetry": "Bg", "relative_intensity": null, "raman_active": true, "kinetic_energy": "O 52%, Ca 48%"}, {"frequency_cm-1": 267, "symmetry": "Ag", "relative_intensity": null, "raman_active": true, "kinetic_energy": "O 64%, Ca 36%"}, {"frequency_cm-1": 285, "symmetry": "Au (∥ b)", "relative_intensity": 54, "raman_active": false, "kinetic_energy": "Ca 51%, O 30%"}, {"frequency_cm-1": 286, "symmetry": "Ag", "relative_intensity": null, "raman_active": true, "kinetic_energy": "O 90%"}, {"frequency_cm-1": 292, "symmetry": "Bu (⊥ b)", "relative_intensity": 0, "raman_active": false, "kinetic_energy": "Ca 56%, O 23%"}, {"frequency_cm-1": 296, "symmetry": "Au (∥ b)", "relative_intensity": 48, "raman_active": false, "kinetic_energy": "O 57%, Ca 21%"}, {"frequency_cm-1": 312, "symmetry": "Bg", "relative_intensity": null, "raman_active": true, "kinetic_energy": "O 86%"}, {"frequency_cm-1": 336, "symmetry": "Bu (⊥ b)", "relative_intensity": 21, "raman_active": false, "kinetic_energy": "O 76%"}, {"frequency_cm-1": 348, "symmetry": "Au (∥ b)", "relative_intensity": 2, "raman_active": false, "kinetic_energy": "O 87%"}, {"frequency_cm-1": 353, "symmetry": "Bg", "relative_intensity": null, "raman_active": true, "kinetic_energy": "O 92%"}, {"frequency_cm-1": 355, "symmetry": "Bu (⊥ b)", "relative_intensity": 91, "raman_active": false, "kinetic_energy": "O 84%"}, {"frequency_cm-1": 365, "symmetry": "Ag", "relative_intensity": null, "raman_active": true, "kinetic_energy": "O 91%"}, {"frequency_cm-1": 378, "symmetry": "Bu (⊥ b)", "relative_intensity": 100, "raman_active": false, "kinetic_energy": "O 85%"}, {"frequency_cm-1": 395, "symmetry": "Au (∥ b)", "relative_intensity": 11, "raman_active": false, "kinetic_energy": "O 89%"}, {"frequency_cm-1": 401, "symmetry": "Ag", "relative_intensity": null, "raman_active": true, "kinetic_energy": "O 100%"}, {"frequency_cm-1": 407, "symmetry": "Ag", "relative_intensity": null, "raman_active": true, "kinetic_energy": "O 99%"}, {"frequency_cm-1": 411, "symmetry": "Bg", "relative_intensity": null, "raman_active": true, "kinetic_energy": "O 96%"}, {"frequency_cm-1": 416, "symmetry": "Bu (⊥ b)", "relative_intensity": 0, "raman_active": false, "kinetic_energy": "O 95%"}, {"frequency_cm-1": 434, "symmetry": "Bg", "relative_intensity": null, "raman_active": true, "kinetic_energy": "O 99%", "motion": "stretches In–O"}, {"frequency_cm-1": 453, "symmetry": "Au (∥ b)", "relative_intensity": 20, "raman_active": false, "kinetic_energy": "O 88%"}, {"frequency_cm-1": 463, "symmetry": "Ag", "relative_intensity": null, "raman_active": true, "kinetic_energy": "O 100%", "motion": "stretches Bi–O"}, {"frequency_cm-1": 476, "symmetry": "Ag", "relative_intensity": null, "raman_active": true, "kinetic_energy": "O 100%", "motion": "stretches Bi–O and In–O"}, {"frequency_cm-1": 477, "symmetry": "Bg", "relative_intensity": null, "raman_active": true, "kinetic_energy": "O 100%", "motion": "stretches Bi–O"}, {"frequency_cm-1": 534, "symmetry": "Au (∥ b)", "relative_intensity": 0, "raman_active": false, "kinetic_energy": "O 94%", "motion": "stretches Bi–O and In–O"}, {"frequency_cm-1": 542, "symmetry": "Bu (⊥ b)", "relative_intensity": 46, "raman_active": false, "kinetic_energy": "O 97%", "motion": "stretches Bi–O and In–O"}, {"frequency_cm-1": 550, "symmetry": "Bu (⊥ b)", "relative_intensity": 16, "raman_active": false, "kinetic_energy": "O 95%", "motion": "stretches Bi–O and In–O"}, {"frequency_cm-1": 554, "symmetry": "Au (∥ b)", "relative_intensity": 79, "raman_active": false, "kinetic_energy": "O 96%", "motion": "stretches Bi–O and In–O"}, {"frequency_cm-1": 572, "symmetry": "Au (∥ b)", "relative_intensity": 6, "raman_active": false, "kinetic_energy": "O 96%", "motion": "stretches Bi–O and In–O"}, {"frequency_cm-1": 583, "symmetry": "Bu (⊥ b)", "relative_intensity": 51, "raman_active": false, "kinetic_energy": "O 96%", "motion": "stretches Bi–O and In–O"}, {"frequency_cm-1": 606, "symmetry": "Bg", "relative_intensity": null, "raman_active": true, "kinetic_energy": "O 97%", "motion": "stretches Bi–O and In–O"}, {"frequency_cm-1": 640, "symmetry": "Ag", "relative_intensity": null, "raman_active": true, "kinetic_energy": "O 100%", "motion": "stretches Bi–O and In–O"}, {"frequency_cm-1": 647, "symmetry": "Bg", "relative_intensity": null, "raman_active": true, "kinetic_energy": "O 100%", "motion": "stretches Bi–O and In–O"}]}, "structure": {"cell": {"a": 5.609, "b": 5.832, "c": 9.799, "beta": 124.58}, "sites": [["Ca", "4e", 0.2692, 0.0585, 0.752], ["Bi", "2a", 0, 0, 0], ["In", "2d", 0.5, 0, 0.5], ["O", "4e", 0.1275, 0.0522, 0.246], ["O", "4e", 0.2544, 0.7022, 0.0651], ["O", "4e", 0.3628, 0.1935, 0.0591]], "relaxed_in": "r²SCAN", "starting_structure": "a calculated one from the Alexandria database"}, "ground_state": {"method": "r²SCAN", "program": "dft", "energy_above_hull_meV_per_atom": 0, "magnetic_order": "none"}, "notes_on_the_results": {"notes": ["The second strongest line, at 355 cm⁻¹, is 91% as strong as the strongest, so a small error could make them change places.", "The Born charges, as means over directions and each element's atoms, are 2.43 for Ca, 4.61 for Bi, 3.72 for In and −2.20 for O. A line's dipole needn't follow from the mean Born charges, since their principal values run from −3.00 to −1.66 for O."]}, "run_times": {"this_property": ["r²SCAN DFPT Γ-point phonons, permittivity and Born charges with their ground state (20 atoms, 60 k-points, further k-points of its own for the field's response): 2.0 min on 16 vCPUs (AMD EPYC)."]}}